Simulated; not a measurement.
{"formula": "Y3ScIr4", "space_group": "P4/mmm", "property": "Mössbauer parameters", "of": {"nucleus": "193Ir"}, "method": {"name": "r²SCAN", "program": "dft", "known_error": "These runs use's own PAW data, which differ from the ground state's."}, "notes": ["Spin–orbit coupling is left out, which can move the gradients at and beside Ir. In our tests it moved some heavy elements' by next to nothing, and Bi's in Bi₂Se₃ by over half."], "structure": {"cell": {"a": 3.311, "c": 13.895}, "sites": [["Y", "1a", 0, 0, 0], ["Y", "2g", 0, 0, 0.2565], ["Sc", "1b", 0, 0, 0.5], ["Ir", "2h", 0.5, 0.5, 0.1289], ["Ir", "2h", 0.5, 0.5, 0.3884]], "relaxed_in": "r²SCAN", "starting_structure": "a calculated one from the Alexandria database"}, "values": {"sites": {"Ir1": {"isomer_shift_mm_per_s": 1.4, "quadrupole_splitting_mm_per_s": 1.72, "Vzz_1e21_V_per_m2": 11.1, "asymmetry": 0, "Vzz_axis": "along c"}, "Ir2": {"isomer_shift_mm_per_s": 1.17, "quadrupole_splitting_mm_per_s": 0.38, "Vzz_1e21_V_per_m2": 2.47, "asymmetry": 0, "Vzz_axis": "along c (towards a neighbouring Ir)"}}, "mean_isomer_shift_mm_per_s": 1.29}, "ground_state": {"method": "r²SCAN", "program": "dft", "energy_above_hull_meV_per_atom": 20, "magnetic_order": "none"}, "notes_on_the_results": {"notes": ["The parameters are for atoms at rest. Velocities are for the γ ray of 73 keV. The splitting has the sign of eQVzz, for the ground level's tabulated quadrupole moment Q of +751 mb (Stone, IAEA, INDC(NDS)-0833, 2021). A site's number counts its element's sites in the structure's order.", "By Löwdin's projections in the DFT code, Ir1's d orbitals hold 8.13 electrons, and dxy + dx²−y² − (dxz + dyz)/2 − dz² is −0.05, with z along the axis of Vzz; Ir2's d orbitals hold 8.15 electrons, and dxy + dx²−y² − (dxz + dyz)/2 − dz² is −0.06, with z along the axis of Vzz. These counts move charge from anions to cations, so they compare only between sites with like neighbours, and to about 0.03 electron. A positive imbalance makes Vzz more positive, but uneven p orbitals, which aren't counted, often outweigh it.", "The isomer shift is against Ir metal, from the density at the nucleus by a straight line that is fitted to the measured shifts of 7 sites. So few sites make the known error itself unsure, and five of them are complex ions, which we calculated in salts of our own choice."]}, "run_times": {"this_property": ["r²SCAN single point with electric field gradients (8 atoms, 2,592 k-points): 87 s on 4 vCPUs (Intel Xeon).", "r²SCAN single point with electric field gradients on a coarser k-mesh as a check (8 atoms, 1,176 k-points): 33 s on 4 vCPUs (Intel Xeon).", "r²SCAN single point (8 atoms, 576 k-points): 15 s on 4 vCPUs (AMD EPYC).", "Together these used 9.0 vCPU-minutes."]}}